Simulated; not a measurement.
{"formula": "BaTaN2", "space_group": "Cmce", "property": "Bader charges", "method": {"name": "r²SCAN, with Bader's analysis of the density", "program": "our DFT code", "known_error": "In our tests on over 100 crystals, our DFT code's and VASP's mean charges of an element differed by 0.01 e in the median, and by about 0.3 e at most, in perchlorates, where our DFT code's match a calculation with all the electrons."}, "notes": ["A Bader charge is not an oxidation state: in a salt it's usually smaller, and in an alloy it also counts how the atoms share the space.", "Our own script averages the atoms' charges, and gives any maximum of the density on a bond between two like atoms of a non-metal or metalloid to those atoms.", "The values leave out spin–orbit coupling."], "caution": "The crystal's structure or ground state is in some doubt; see the notes after the results.", "structure": {"cell": {"a": 5.975, "b": 12.8, "c": 7.865}, "sites": [["Ba", "8f", 0, 0.1689, 0.0823], ["Ta", "8f", 0, 0.0636, 0.6512], ["N", "8e", 0.25, 0.3598, 0.25], ["N", "8f", 0, 0.0952, 0.405]], "relaxed_in": "r²SCAN", "starting_structure": "a calculated one from the Open Quantum Materials Database"}, "values": {"mean_charges_e": {"Ba": 1.38, "Ta": 2.03, "N": -1.7}, "mean_basin_volumes_Å3": {"Ba": 26.0, "Ta": 14.9, "N": 17.1}}, "ground_state": {"method": "r²SCAN", "program": "our DFT code", "energy_above_hull_meV_per_atom": 82, "magnetic_order": "none"}, "notes_on_the_results": {"notes": ["The remaining notes are on the crystal's structure and ground state.", "In r²SCAN, a gap as narrow as this crystal's is often half the real one, or less."]}, "run_times": {"this_property": ["Our DFT code, r²SCAN single point with Bader charges (16 atoms, 160 k-points): 42 s on 4 vCPUs (Intel Xeon)."]}}